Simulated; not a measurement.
{"formula": "Cu2FeSnS4", "space_group": "P-42m", "property": "surface energy and work function", "of": {"face": "(1 1 0)", "terminations": ["FeSnS2, with S at 1.84 Å beneath it as cut", "S, with 2 Cu at 0.09 Å beneath it as cut"]}, "method": {"name": "r²SCAN on a slab", "program": "dft", "known_error": "In our r²SCAN tests on four faces of Fe and Ni, work functions were 0.25 to 1.0 eV too low, and Fe's mean surface energy matched measurement; other magnets' are untested."}, "notes": ["The slab was started in the crystal's magnetic order, and no other was tried at the face.", "The surface stress is rough: in our test on one face of a metal, it went from 0.8 to 1.9 N/m with the mesh and the thickness.", "The moments are sizes, for each element's outermost atoms, however deep those lie. Each is within a sphere whose radius is about 0.4 of its atom's shortest bond, so a change in that bond at the face changes the value by that alone.", "The cut breaks 4.9 Cu–S (2.30 Å), 2.4 Fe–S (2.31 Å) and 2.4 Sn–S (2.45 Å) bonds per nm², for the two new faces together.", "The slab's two sides differ, so its energy and stress are their means, and any pair of numbers is in the order of the terminations.", "The slab is bare and stoichiometric. A learned potential (PET-OMat) chose its cut and starting positions, from which r²SCAN relaxed it, with its middle held. A reconstruction may have been missed, and no other thickness was tried.", "The values leave out spin–orbit coupling.", "The remaining notes are on the crystal's structure and ground state.", "r²SCAN can give a metal moments that are too large, or that the real one lacks, and can choose the wrong order."], "caution": "The crystal's structure or ground state is in some doubt; see the notes after the results.", "structure": {"cell": {"a": 5.442, "c": 5.313}, "sites": [["Cu", "2e", 0.5, 0, 0], ["Fe", "1b", 0.5, 0.5, 0.5], ["Sn", "1c", 0, 0, 0.5], ["S", "4n", 0.2613, 0.2613, 0.2358]], "relaxed_in": "r²SCAN", "starting_structure": "a calculated one from the Materials Project", "slab": {"atoms": 32, "thickness_A": 15.4, "surface_cell": {"a": 5.31, "b": 7.7, "gamma": 90.0}}}, "values": {"mean_surface_energy_J_per_m2": 0.5, "work_function_eV": [5.41, 5.47], "mean_tensile_surface_stress_averaged_over_directions_N_per_m": 0.4, "outer_atoms_move_out_from_slab_middle_A": [{"Sn": 0.31, "S": 0.06, "Fe": -0.59}, {"S": 0.06}], "moment_within_spheres_of_topmost_atoms_μB": [{"Fe": 3.29}, {"Fe": 3.38}], "their_moment_within_spheres_in_the_crystal_μB": [{"Fe": 3.21}, {"Fe": 3.21}]}, "ground_state": {"method": "r²SCAN", "program": "dft", "energy_above_hull_meV_per_atom": 19, "magnetic_order": "antiferromagnetic"}, "notes_on_the_results": {"notes": ["Another cut of this face gives 0.6 J/m².", "The remaining notes are on the crystal's structure and ground state.", "The ground state's bands, in r²SCAN, touch or overlap only slightly, and that functional can close a real gap."]}, "run_times": {"this_property": ["The learned potential PET-OMat, first guess at the structure, which DFT may not use (16 atoms): 8 s on 4 vCPUs (AMD EPYC).", "The learned potential PET-OMat, screening and relaxations of candidate slabs, 4 runs: from 74 s (at most 96 atoms, 1 face) to 4.7 min (at most 96 atoms, 12 faces) on 16 vCPUs (AMD EPYC), summing to 9.3 min.", "r²SCAN relaxation in a fixed cell, 4 runs (spin-polarised, cell with vacuum): from 1.9 min (32 atoms, 25 k-points, 5 steps) to 5.8 min (64 atoms, 15 k-points, 6 steps) on 16 vCPUs (Intel Xeon), summing to 17 min.", "r²SCAN single point, 7 runs (spin-polarised): from 42 s (16 atoms, 792 k-points) to 9.6 min (64 atoms, 40 k-points, cell with vacuum) on 16 vCPUs, summing to 26 min.", "r²SCAN single point with band energies (32 atoms, 64 k-points, bands at 11 k-points, spin-polarised, cell with vacuum): 64 s on 16 vCPUs (AMD EPYC).", "Together these used 14 vCPU-hours.", "These runs were for 4 cuts of its faces together."]}}